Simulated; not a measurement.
{"formula": "Ba5YO6", "space_group": "C2/m", "property": "Bader charges", "method": {"name": "r²SCAN, with Bader's analysis of the density", "program": "our DFT code", "known_error": "In our tests on over 100 crystals, our DFT code's and VASP's mean charges of an element differed by 0.01 e in the median, and by about 0.3 e at most, in perchlorates, where our DFT code's match a calculation with all the electrons."}, "notes": ["Sites are numbered by element in the order of the structure's list, and are given only where an element's atoms differ by 0.05 e or more.", "A Bader charge is not an oxidation state: in a salt it's usually smaller, and in an alloy it also counts how the atoms share the space.", "Our own script averages the atoms' charges, and gives any maximum of the density on a bond between two like atoms of a non-metal or metalloid to those atoms.", "Electrons between the atoms, as in an electride, count as an atom's unless the density has a maximum there."], "values": {"mean_charges_e": {"Ba": 1.36, "Y": 2.14, "O": -1.49}, "charges_of_unlike_sites_e": {"Ba1": 1.33, "Ba2": 1.34, "Ba3": 1.39}, "mean_basin_volumes_Å3": {"Ba": 24.9, "Y": 13.3, "O": 16.2}}, "structure": {"cell": {"a": 6.614, "b": 11.473, "c": 6.567, "beta": 109.49}, "sites": [["Ba", "2a", 0, 0, 0], ["Ba", "4g", 0, 0.3346, 0], ["Ba", "4h", 0, 0.1672, 0.5], ["Y", "2d", 0, 0.5, 0.5], ["O", "4i", 0.2862, 0, 0.728], ["O", "8j", 0.2186, 0.3558, 0.7207]], "relaxed_in": "r²SCAN", "starting_structure": "a calculated one from the Alexandria database"}, "ground_state": {"method": "r²SCAN", "program": "our DFT code", "energy_above_hull_meV_per_atom": 33, "magnetic_order": "none"}, "notes_on_the_results": {"notes": ["The remaining notes are on the crystal's structure and ground state.", "The ground state's Fermi level lies about 0.7 eV above a gap of about 2.5 eV, with 1 electron between them for every 12 atoms."]}, "run_times": {"this_property": ["Our DFT code, r²SCAN single point with Bader charges (12 atoms, 448 k-points): 16 s on 16 vCPUs (AMD EPYC)."]}}